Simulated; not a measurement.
{"formula": "CaB2S4", "space_group": "Cc", "property": "refractive index and optical absorption", "method": {"name": "r²SCAN by independent particles, moved to HSE06's gap, without excitons, local fields, phonons or spin–orbit coupling", "program": "dft", "known_error": "In our tests on 54 crystals with direct gaps over 1.2 eV, it missed the refractive index measured below the gap by 3% on average, while Abbe numbers were about a quarter too high, and absorption near the edge was often only half the measured."}, "notes": ["The onsets share the error of HSE06's gap. In our tests on 150 semiconductors to which it gave 1 to 4 eV, HSE06 missed the measured gap by 0.3 eV on average, and was up to about 1 eV too narrow in ionic ones.", "Coordinates of k are in the reciprocal axes of the conventional cell.", "The remaining notes are on the crystal's structure and ground state.", "The gap in r²SCAN is typically 20 to 30% too narrow, by our tests."], "values": {"refractive_index_at_long_wavelengths": 2.25, "electronic_permittivity": 5.05, "refractive_index_at_589_nm": 2.34, "refractive_index_at_589_nm_by_polarisation": {"at 41° from a": 2.29, "along b": 2.35, "at 20° from c": 2.38}, "birefringence_at_long_wavelengths": 0.086, "birefringence_at_589_nm": 0.095, "abbe_number": 19, "onset_of_direct_absorption_at_1_per_μm_eV": 3.84, "onset_above_band_gap_eV": 0.29, "onset_of_direct_absorption_at_10_per_μm_eV": 4.18, "direct_absorption_at_589_nm_per_μm": 0, "efficiency_of_an_ideal_solar_cell_0.5_μm_thick_by_direct_absorption_percent": 0.2}, "structure": {"cell": {"a": 6.468, "b": 14.626, "c": 6.046, "beta": 111.16}, "sites": [["Ca", "4a", 0, 0.1563, 0], ["B", "4a", 0.0772, 0.4814, 0.8699], ["B", "4a", 0.3003, 0.1408, 0.5397], ["S", "4a", 0.0972, 0.229, 0.4672], ["S", "4a", 0.2668, 0.495, 0.6932], ["S", "4a", 0.3167, 0.0603, 0.7705], ["S", "4a", 0.4604, 0.1408, 0.3475]], "relaxed_in": "r²SCAN", "starting_structure": "a calculated one from the Open Quantum Materials Database"}, "ground_state": {"method": "r²SCAN", "program": "dft", "energy_above_hull_meV_per_atom": 50, "magnetic_order": "none"}, "notes_on_the_results": {"notes": ["Every transition is moved up by 0.65 eV, which makes the least direct gap 3.84 eV, as in HSE06. The band gap in HSE06 is 3.55 eV, and without phonons nothing is absorbed between the two.", "The transition across r²SCAN's least direct gap, at a point near k = (0.46, 0.06, −0.54), is weak: its Kane energy 2|p|²/m is 0.42 eV, as a mean over polarisations. The first transition at that point whose mean Kane energy is 1 eV or more lies 1.10 eV higher.", "Some polarisation reaches 1 per μm at 3.84 eV, and at 3.92 eV all of them do, a spread of 0.08 eV. The first polarisation lies along b and the last nearly perpendicular to the bc plane, 90° apart.", "Up to 11 eV, the mean ε₂, smoothed by 0.1 eV, has peaks of 7.0 at 6.5 eV and 7.1 at 8.1 eV.", "The remaining notes are on the crystal's structure and ground state.", "Another structure of this formula, one built by analogy with a form of CaGa₂S₄, in space group Cccm, lies 50 meV per atom below the crystal."]}, "run_times": {"this_property": ["HSE06 single point with band energies (14 atoms, 40 k-points, bands at 6 k-points): 16 s on 16 vCPUs (AMD EPYC).", "r²SCAN single point with independent-particle optics (14 atoms, 60 k-points, 103 bands, k·p interpolation between the k-points): 38 s on 4 vCPUs (AMD EPYC).", "r²SCAN single point with independent-particle optics (14 atoms, 60 k-points, 1 k-point for the optics, 36 empty bands): 18 s on 4 vCPUs (AMD EPYC).", "Together these used 8.0 vCPU-minutes."]}}